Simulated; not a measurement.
{"formula": "Cu2NiBS4", "space_group": "I-4", "property": "altermagnetism and spin splitting", "method": {"name": "r²SCAN", "program": "dft", "known_error": "Its classing of a given order agreed with a second analysis for all 137 antiferromagnets in our tests, so it is as sure as the calculated order and structure."}, "notes": ["The remaining notes are on the crystal's structure and ground state.", "A non-collinear magnetic order, of which none was calculated, may be lower.", "Without a U, r²SCAN can turn an insulating sulfide or selenide with moments into a metal, as r²SCAN did GaV₄S₈ in our tests, though most such metals had no gap in HSE06 either.", "r²SCAN can give a metal moments that are too large, or that the real one lacks, and can choose the wrong order."], "values": {"is_altermagnet": false, "largest_spin_moment_within_a_sphere_μB": 1.19}, "structure": {"cell": {"a": 5.02, "c": 9.869}, "sites": [["Cu", "2a", 0, 0, 0], ["Cu", "2c", 0, 0.5, 0.25], ["Ni", "2b", 0, 0, 0.5], ["B", "2d", 0, 0.5, 0.75], ["S", "8g", 0.217, 0.2749, 0.6354]], "relaxed_in": "r²SCAN", "starting_structure": "a calculated one from the Alexandria database"}, "ground_state": {"method": "r²SCAN", "program": "dft", "energy_above_hull_meV_per_atom": 5, "magnetic_order": "antiferromagnetic"}, "notes_on_the_results": {"notes": ["In the calculated order, spins are parallel out to 5.02 Å, and opposed in all of the Ni–Ni pairs at 6.08 Å and in none at 7.10 Å. The real crystal's pattern can be another.", "It isn't an altermagnet, since a translation takes one spin's atoms to the other's, which makes the two spins' bands the same at every k-point. None of the orders that were searched is one."]}}